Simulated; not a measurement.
{"formula": "PdCrBr6", "space_group": "C2/m", "property": "relaxed structure and formation energy", "method": {"name": "r²SCAN+U+rVV10 (U = 1 eV on Cr)", "program": "dft", "known_error": "On oxides and halides with a U in our tests, it missed measured formation enthalpies by 0.03 eV per atom and volumes by 2% on average. Its competing phases and elements may have used any of our builds. Put on one zero, their energies agreed within 0.13 meV per atom in nine of ten, but about one magnetic run in fifty ended in another state."}, "notes": ["A learned potential took the relaxation's first steps, and DFT finished it. No distortion of lower symmetry was looked for, except any that an order of spins or orbitals brings, so the crystal may be unstable against one.", "The hull is built from a list of measured and predicted phases of these elements, in the same method. Most of those were relaxed by a learned potential and then loosely by DFT, which in a few left the potential's cell as it was.", "The energies of the metals with a U, and of O₂, F₂ and Cl₂, each have a shift that is fitted to measured formation enthalpies.", "A label such as Br1 counts that element's sites, in the structure's order.", "Our list of phases has no other structure of this formula, so none was compared.", "Its gap is called direct or indirect in the zone of the magnetic cell, which is twice as large as the crystal's primitive cell and folds its bands.", "In our tests on five chlorides and bromides, the gap in r²SCAN with a U was up to 1.5 eV too narrow.", "r²SCAN+U+rVV10 can choose the wrong magnetic order, or give one to a crystal that really has none."], "caution": "Some of these results are doubtful; see the notes after them.", "values": {"formation_energy_eV_per_atom": -0.57, "energy_above_hull_meV_per_atom": 104, "band_gap_eV": 0.41, "gap_is_direct": false, "least_direct_gap_eV": 0.43, "density_g_per_cm3": 4.8, "volume_Å3_per_atom": 27.6, "magnetic_order": "antiferromagnetic", "kind_of_order_is_decided_in_this_method": true, "net_moment_μB_per_formula_unit": 0.0, "dimensions_of_bonding": 1, "is_polar": false, "nearest_neighbours_Å": {"Pd–Br": 2.45, "Cr–Br": 2.5}, "neighbours": {"Pd": "6 Br (4 at 2.45 and 2 at 3.20 Å) [PdBr₄ square]", "Cr": "6 Br (2 at 2.50 and 4 at 2.51 Å) [CrBr₆ octahedron]", "Br1": "1 Cr at 2.50 Å, 1 Br at 2.91 Å and 1 Pd at 3.20 Å", "Br2": "1 Pd at 2.45 Å and 1 Cr at 2.51 Å (Pd–Br–Cr 91°)"}, "shortest_distances_of_other_pairs_Å": {"Pd–Cr": 3.53}, "lowest_mixture_of_other_formulas": [{"formula": "CrBr3", "space_group": "R-3", "share_of_atoms": 0.5, "formation_energy_eV_per_atom": -0.996, "structure_is_from": "the Materials Project"}, {"formula": "PdBr3", "space_group": "C2/c", "share_of_atoms": 0.5, "formation_energy_eV_per_atom": -0.351, "structure_is_by_analogy": true}], "energy_above_that_mixture_meV_per_atom": 104}, "structure": {"cell": {"a": 6.828, "b": 11.085, "c": 6.497, "beta": 116.11}, "sites": [["Pd", "2a", 0, 0, 0], ["Cr", "2d", 0, 0.5, 0.5], ["Br", "4i", 0.3259, 0, 0.7669], ["Br", "8j", 0.2286, 0.1564, 0.2615]], "relaxed_in": "r²SCAN+U+rVV10 (U = 1 eV on Cr)", "before_relaxation": {"source": "a calculated one from the Alexandria database", "space_group": "C2/m", "cell": {"a": 7.233, "b": 12.094, "c": 6.681, "beta": 117.86}, "sites": [["Pd", "2a", 0, 0, 0], ["Cr", "2d", 0, 0.5, 0.5], ["Br", "4i", 0.343, 0, 0.7565], ["Br", "8j", 0.2312, 0.1426, 0.2604]]}}, "notes_on_the_results": {"notes": ["Through its 6 Br, Pd shares edges with 2 Cr, and corners with 2 Cr. Through its 6 Br, Cr shares edges with 2 Pd, and corners with 2 Pd.", "The strongest bonds, judged by their lengths, form chains, and the shortest contact between those is Br–Br at 2.91 Å.", "The formation energy is relative to fcc Pd (ferromagnetic in r²SCAN+rVV10, unlike the real metal; the moments lower that metal by about 10 meV per Pd atom), Cr's fitted energy and solid Br₂.", "Occupations of the d shells' natural orbitals, out of 1 for each spin, with U = 1 eV on Cr: Cr, majority 0.99 × 2, 0.97, 0.48, 0.41 and minority 0.26, 0.25, 0.08 × 2, 0.06.", "The electrons with a U may settle in several states, and this is the lowest that a search found in this cell."]}, "run_times": {"relaxation_and_ground_state": ["The learned potential PET-OMat, first guess at the structure, which DFT may not use (8 atoms): 9 s on 4 vCPUs (AMD EPYC).", "r²SCAN+U+rVV10 single point, 11 runs (8 atoms): from 10 s (100 k-points, light settings) to 29 s (45 k-points, spin-polarised) on 4 vCPUs (Intel Xeon), summing to 3.3 min.", "r²SCAN+U+rVV10 single point, 23 runs (spin-polarised): from 5 s (8 atoms, 128 k-points, light settings) to 40 s (32 atoms, 24 k-points, light settings) on 16 vCPUs (Intel Xeon), summing to 6.8 min.", "r²SCAN+U+rVV10 search for the lowest filling of the orbitals, 2 runs (spin-polarised, light settings): 20 s (8 atoms, 12 k-points) and 27 s (16 atoms, 8 k-points) on 4 vCPUs (Intel Xeon).", "r²SCAN+U+rVV10 relaxation, 5 runs (spin-polarised): from 11 s (8 atoms, 100 k-points, 5 steps) to 75 s (16 atoms, 108 k-points, 5 steps) on 16 vCPUs (Intel Xeon), summing to 2.7 min.", "r²SCAN+U+rVV10 single point with band energies, 3 runs (16 atoms, 108 k-points, spin-polarised): from 56 s (bands at 15 k-points) to 63 s (bands at 187 k-points) on 16 vCPUs (Intel Xeon), summing to 3.0 min.", "Together these used 3.6 vCPU-hours."]}}